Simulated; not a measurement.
{"formula": "Cs10Po4S", "space_group": "I4/m", "property": "electric field gradients and quadrupole couplings", "method": {"name": "r²SCAN+rVV10", "program": "dft", "known_error": "In our tests on 74 crystals, 83 quadrupole couplings of various elements lay typically 10% from the measured ones, and within 25% four times in five, though small ones can be far off."}, "notes": ["The gradients are for atoms at rest. Vzz is the tensor's principal value of largest size. A coupling is the size of eQVzz/h, for the isotope's tabulated quadrupole moment Q (Stone, IAEA, INDC(NDS)-0833, 2021). A site's number counts its element's sites in the structure's order.", "Spin–orbit coupling is left out, which can move the gradients at and beside Po. In our tests it moved some heavy elements' by next to nothing, and Bi's in Bi₂Se₃ by over half.", "We haven't compared a gradient at Po with measurement, so the known error doesn't cover it.", "The remaining notes are on the crystal's structure and ground state.", "Nearly all the compounds of Po from which the hull is built are copies of like elements' compounds, so a missing competing phase is likelier than usual.", "Without spin–orbit coupling, the gap in r²SCAN+rVV10 of a compound of Pb, Bi or Po can be far wider than the real one, as it is in PbTe and Bi₂Te₃.", "With spin–orbit coupling a gap in r²SCAN+rVV10 is usually too narrow, so it needn't be nearer the real one than the gap without."], "caution": "Some of these results are doubtful; see the notes after them.", "values": {"sites": {"Cs1": {"Vzz_1e21_V_per_m2": 0.94, "asymmetry": 0.0, "isotope": "133Cs", "quadrupole_coupling_size_MHz": 0.078, "highest_NQR_line_MHz": 0.017}, "Cs2": {"Vzz_1e21_V_per_m2": -3.46, "asymmetry": 0.27, "isotope": "133Cs", "quadrupole_coupling_size_MHz": 0.287, "highest_NQR_line_MHz": 0.061}, "Po": {"Vzz_1e21_V_per_m2": 1.88, "asymmetry": 0.88}, "S": {"Vzz_1e21_V_per_m2": 0.038, "asymmetry": 0.0, "Vzz_axis": "along c", "isotope": "33S", "quadrupole_coupling_size_MHz": 0.063, "highest_NQR_line_MHz": 0.031}}}, "structure": {"cell": {"a": 13.949, "c": 8.857}, "sites": [["Cs", "4d", 0, 0.5, 0.25], ["Cs", "16i", 0.0938, 0.1885, 0.2332], ["Po", "8h", 0.2047, 0.3984, 0], ["S", "2a", 0, 0, 0]], "relaxed_in": "r²SCAN+rVV10", "starting_structure": "a guess, made by putting other elements into another crystal's structure, with its cell estimated from like compounds, by learned potentials and a fit to DFT's volumes"}, "ground_state": {"method": "r²SCAN+rVV10", "program": "dft", "energy_above_hull_meV_per_atom": 34, "magnetic_order": "none"}, "notes_on_the_results": {"notes": ["By Löwdin's projections, S's p orbital along the axis of Vzz holds 1.62 electrons, and the two across it 1.62 each on average. These counts move charge from anions to cations, so they compare only between sites with like neighbours, and to about 0.03 electron. In our tests an imbalance of under 0.2 electron followed the gradient poorly.", "Where the asymmetry is near 1, Vzz's sign and axis say little."]}, "run_times": {"this_property": ["r²SCAN+rVV10 single point with electric field gradients (15 atoms, 45 k-points): 17 s on 16 vCPUs (Intel Xeon).", "r²SCAN+rVV10 single point (15 atoms, 45 k-points): 31 s on 16 vCPUs (Intel Xeon).", "Together these used 13 vCPU-minutes."]}}